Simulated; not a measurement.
{"formula": "PdPtSb6", "space_group": "C2/m", "property": "Bader charges", "method": {"name": "r²SCAN+rVV10, with Bader's analysis of the density", "program": "our DFT code", "known_error": "In our tests on over 100 crystals, our DFT code's and VASP's mean charges of an element differed by 0.01 e in the median, and by about 0.3 e at most, in perchlorates, where our DFT code's match a calculation with all the electrons."}, "notes": ["Sites are numbered by element in the order of the structure's list, and are given only where an element's atoms differ by 0.05 e or more.", "A Bader charge is not an oxidation state: in a salt it's usually smaller, and in an alloy it also counts how the atoms share the space.", "Our own script averages the atoms' charges, and gives any maximum of the density on a bond between two like atoms of a non-metal or metalloid to those atoms.", "Electrons between the atoms, as in an electride, count as an atom's unless the density has a maximum there.", "The values leave out spin–orbit coupling."], "values": {"mean_charges_e": {"Pd": -0.5, "Pt": -0.88, "Sb": 0.23}, "charges_of_unlike_sites_e": {"Sb1": 0.16, "Sb2": 0.3, "Sb3": 0.23, "Sb4": 0.23}, "mean_basin_volumes_Å3": {"Pd": 20.2, "Pt": 23.7, "Sb": 27.7}}, "structure": {"cell": {"a": 13.335, "b": 9.452, "c": 9.462, "beta": 134.7}, "sites": [["Pd", "4e", 0.25, 0.25, 0], ["Pt", "4f", 0.25, 0.25, 0.5], ["Sb", "4i", 0.1538, 0, 0.8099], ["Sb", "4i", 0.157, 0, 0.5063], ["Sb", "8j", 0.0004, 0.3463, 0.6561], ["Sb", "8j", 0.1533, 0.156, 0.154]], "relaxed_in": "r²SCAN+rVV10", "starting_structure": "a calculated one from the Alexandria database"}, "ground_state": {"method": "r²SCAN+rVV10", "program": "our DFT code", "energy_above_hull_meV_per_atom": 68, "magnetic_order": "none"}, "run_times": {"this_property": ["Our DFT code, r²SCAN+rVV10 single point with Bader charges (16 atoms, 6×6×6 k-mesh): 29 s on 16 vCPUs (AMD EPYC)."]}}